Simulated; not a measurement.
{"formula": "Cu3Au", "space_group": "Pm-3m", "property": "lattice thermal conductivity", "of": {"temperature_K": 300}, "method": {"name": "the phonons' Boltzmann equation with three-phonon, four-phonon and isotope scattering but none by electrons, and wave-like tunnelling between branches, on forces from r²SCAN", "program": "The DFT code, phono3py 4.13 and FourPhonon 1.3, with our own scripts for the force constants", "known_error": "In our test on six metals, against the lattice's part in published calculations that have the electrons' scattering, three came within 15% and three were about 2 to 4 times too high, and four carbides and nitrides that we checked for their high values were 4 to 9 times too high."}, "notes": ["The conductivity is a mean over directions, for the perfect lattice as it is at 0 K, whether or not that survives to this temperature.", "The force constants were fitted to the forces in 72 randomly displaced supercells, without the long-range forces of Born charges, which need a gap.", "In r²SCAN the crystal has no gap, or one of under 0.1 eV. Heat that electrons carry, which is most of a good metal's, is left out, and so is their scattering of phonons. In our test, InAs, InSb and black phosphorus, whose calculated gaps are under 0.1 eV, came within 13% of their measured conductivities. Cu, TiC and θ-TaN came within 15% of the lattice's part in published calculations that have that scattering, but W was 4 times as high. Al was about 2 to 3.5 times as high as published even without it.", "The strongest bonds set the cubic forces' share, which says little of a loosely held atom.", "The carriers' medians are weighted by the heat that each mode carries, and that of the free path needn't be the product of the other two. These medians follow whichever modes still carry the heat, so more scattering can raise them.", "Branches are counted from the lowest at each wavevector.", "The phonons' mesh has 3,375 wavevectors, and a listed mode's share of the heat is that of all its equivalent wavevectors together. The modes nearest Γ also stand for the longer waves that the mesh misses, so their shares, and those of the lowest frequencies, depend on the mesh.", "Tunnelling between branches is in the conductivity, and is left out of the shares of the heat and of the medians. Tunnelling isn't calculated again for any figure in grains, with one isotope or without four-phonon scattering.", "The grains' walls are taken to scatter every phonon.", "The heat capacity and the diffusivity too are the vibrations' alone.", "The supercells' electrons are smeared by 0.2 eV, which weakens any anomaly that comes from the Fermi surface.", "Wavevectors q are in the reciprocal axes of the conventional cell.", "The values leave out spin–orbit coupling."], "structure": {"cell": {"a": 3.734}, "sites": [["Cu", "3c", 0, 0.5, 0.5], ["Au", "1a", 0, 0, 0]], "relaxed_in": "r²SCAN", "starting_structure": "a measured one from the Crystallography Open Database"}, "values": {"conductivity_W_per_m_K": 3.6, "isotopically_pure_conductivity_W_per_m_K": 3.6, "conductivity_in_100_nm_grains_W_per_m_K": 2.7, "lattice_thermal_diffusivity_mm2_per_s": 1.2, "isochoric_heat_capacity_MJ_per_m3_K": 3.05, "heat_carriers": {"median_free_path_nm": 14, "median_speed_km_per_s": 2.2, "median_lifetime_ps": 5.7, "percent_of_heat_capacity_that_carries_half_the_heat": 1.3}, "frequency_below_which_heat_is_carried_cm-1": {"50%": 57, "90%": 132}, "percent_of_heat_by_frequency_cm-1": {"0 to 20": 7, "20 to 40": 28, "40 to 60": 16, "60 to 80": 21, "80 to 100": 13, "100 to 120": 4, "120 to 140": 2, "140 to 160": 3, "160 to 180": 3, "over 180": 3}, "percent_of_heat_by_branch": {"1": 23, "2": 22, "3": 40, "4": 2, "5": 2, "6": 4, "7 to 12": 7}, "modes_that_carry_the_most_heat": [{"branch": 3, "at": "q = (1/15, 0, 0)", "equivalent_wavevectors": 6, "frequency_cm-1": 24, "speed_km_per_s": 4.0, "lifetime_ps": 110, "percent_of_heat": 13.0}, {"branch": 3, "at": "q = (1/15, 1/15, 0)", "equivalent_wavevectors": 12, "frequency_cm-1": 37, "speed_km_per_s": 4.3, "lifetime_ps": 18, "percent_of_heat": 4.1}, {"branch": 3, "at": "q = (2/15, 1/15, 0)", "equivalent_wavevectors": 24, "frequency_cm-1": 56, "speed_km_per_s": 4.0, "lifetime_ps": 7.8, "percent_of_heat": 2.5}, {"branch": 1, "at": "q = (1/15, 1/15, 0)", "equivalent_wavevectors": 12, "frequency_cm-1": 14, "speed_km_per_s": 1.6, "lifetime_ps": 71, "percent_of_heat": 2.4}, {"branch": 3, "at": "q = (2/15, 1/15, 1/15)", "equivalent_wavevectors": 24, "frequency_cm-1": 63, "speed_km_per_s": 4.0, "lifetime_ps": 7.5, "percent_of_heat": 2.4}, {"branch": 3, "at": "q = (1/15, 1/15, 1/15)", "equivalent_wavevectors": 8, "frequency_cm-1": 46, "speed_km_per_s": 4.3, "lifetime_ps": 16, "percent_of_heat": 2.2}, {"branch": 1, "at": "q = (2/15, 1/15, 0)", "equivalent_wavevectors": 24, "frequency_cm-1": 25, "speed_km_per_s": 2.4, "lifetime_ps": 18, "percent_of_heat": 2.0}, {"branch": 2, "at": "q = (1/15, 0, 0)", "equivalent_wavevectors": 6, "frequency_cm-1": 15, "speed_km_per_s": 2.4, "lifetime_ps": 36, "percent_of_heat": 1.6}], "heat_capacity_weighted_anharmonic_linewidth_percent_of_frequency": 3.5, "cubic_forces_at_classical_thermal_displacements_percent_of_harmonic": 20, "four_phonon_percent_of_heat_carrying_phonons_scattering": 10, "tunnelling_percent_of_conductivity": 4}, "ground_state": {"method": "r²SCAN", "program": "dft", "energy_above_hull_meV_per_atom": 0, "magnetic_order": "none"}, "notes_on_the_results": {"notes": ["The conductivity would be 12% higher without four-phonon scattering, and unchanged in the relaxation-time approximation.", "Our own correction for the longest sound waves, which phono3py's mesh samples poorly, gives 10% of the conductivity.", "A separate calculation of its harmonic spectrum, by frozen waves, found no imaginary mode at its own wavevectors."]}, "run_times": {"this_property": ["Drawing of randomly displaced supercells: 1 s on 4 vCPUs (AMD EPYC).", "r²SCAN single point, 70 runs: from 15 s (20 atoms, 60 k-points) to 84 s (32 atoms, 108 k-points) on 16 vCPUs, summing to 41 min.", "r²SCAN single point, 6 runs (16 atoms): from 44 s (4×4×4 k-mesh) to 58 s (84 k-points) on 4 vCPUs (AMD EPYC), summing to 5.3 min.", "phono3py and FourPhonon, phonon Boltzmann transport with three-phonon scattering and randomly sampled four-phonon processes, after a fit of force constants to given forces (4 atoms, 3,375 three-phonon q-points): 1.7 min on 16 vCPUs (AMD EPYC).", "Together these used 12 vCPU-hours."]}}